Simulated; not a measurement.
{"formula": "Ag4Cl3F2", "space_group": "C2/c", "property": "relaxed structure and formation energy", "method": {"name": "r²SCAN", "program": "dft", "known_error": "On oxides and halides in our tests, it missed measured formation enthalpies by 0.07 eV per atom and volumes by 1% on average. Its competing phases and elements may have used any of our builds. Put on one zero, their energies agreed within 0.13 meV per atom in nine of ten, but about one magnetic run in fifty ended in another state."}, "notes": ["The hull is built from a list of measured and predicted phases of these elements, in the same method. Most of those were relaxed by a learned potential and then loosely by DFT, which in a few left the potential's cell as it was.", "In our tests the cohesive energies of 22 transition metals missed by 0.4 eV per atom on average, and a compound carries its elements' errors in proportion.", "The states at the Fermi level are averaged over about 0.1 eV.", "A label such as Ag1 counts that element's sites, in the structure's order.", "The formation energy is relative to fcc Ag, Cl₂ molecules and F₂ molecules.", "Our list of phases has no other structure of this formula, so none was compared."], "caution": "Some of these results are doubtful; see the notes after them.", "structure": {"cell": {"a": 13.141, "b": 7.506, "c": 7.748, "beta": 103.45}, "sites": [["Ag", "8f", 0.1027, 0.169, 0.366], ["Ag", "8f", 0.1867, 0.4496, 0.8664], ["Cl", "4e", 0, 0.4637, 0.25], ["Cl", "8f", 0.1227, 0.1311, 0.0211], ["F", "8f", 0.1963, 0.3659, 0.5986]], "relaxed_in": "r²SCAN", "before_relaxation": {"source": "a calculated one from the Alexandria database", "space_group": "C2/c", "cell": {"a": 13.709, "b": 7.608, "c": 7.909, "beta": 105.07}, "sites": [["Ag", "8f", 0.1069, 0.1634, 0.3528], ["Ag", "8f", 0.182, 0.4493, 0.8629], ["Cl", "4e", 0, 0.4517, 0.25], ["Cl", "8f", 0.1305, 0.1247, 0.0223], ["F", "8f", 0.1909, 0.3689, 0.5956]]}}, "values": {"formation_energy_eV_per_atom": -0.835, "energy_above_hull_meV_per_atom": 36, "cohesive_energy_eV_per_atom": 2.74, "band_gap_eV": 0.0, "states_at_fermi_level_per_eV_per_atom": 0.25, "unenhanced_sommerfeld_coefficient_mJ_per_K2_per_mol_of_atoms": 0.59, "density_g_per_cm3": 5.15, "volume_Å3_per_atom": 20.65, "magnetic_order": "none", "dimensions_of_bonding": 3, "is_polar": false, "nearest_neighbours_Å": {"Ag–F": 2.2, "Ag–Cl": 2.5}, "neighbours": {"Ag1": "2 F at 2.43 and 2.60 Å, 4 Cl (3 at 2.54 to 2.76 and 1 at 3.29 Å) and 2 Ag at 2.87 and 3.07 Å", "Ag2": "2 F at 2.20 and 2.25 Å (158° apart), 3 Cl (1 at 2.50, 1 at 2.53 and 1 at 2.89 Å) and 1 Ag at 3.07 Å", "Cl1": "4 Ag (2 at 2.50 and 2 at 2.64 Å)", "Cl2": "5 Ag (4 at 2.53 to 2.89 and 1 at 3.29 Å)", "F": "4 Ag at 2.20 to 2.60 Å"}, "lowest_mixture_of_other_formulas": [{"formula": "AgCl", "space_group": "Fm-3m", "share_of_atoms": 0.667, "formation_energy_eV_per_atom": -0.642, "structure_is_from": "the Materials Project"}, {"formula": "AgF2", "space_group": "Pbca", "share_of_atoms": 0.333, "formation_energy_eV_per_atom": -1.328, "structure_is_from": "the Materials Project"}], "energy_above_that_mixture_meV_per_atom": 36}, "notes_on_the_results": {"notes": ["DFT reaches this structure both by itself and after a learned potential has taken the relaxation's first steps. No distortion of lower symmetry was looked for, except any that an order of spins or orbitals brings, so the crystal may be unstable against one.", "Through its 4 Cl and 2 F, Ag1 shares a face with 1 Ag, edges with 5 Ag, and corners with 8 Ag (Ag–F/Cl–Ag 114 to 144°). Through its 3 Cl and 2 F, Ag2 shares edges with 4 Ag, and corners with 9 Ag (Ag–F/Cl–Ag 114 to 150°).", "The relaxed crystal is itself among the listed phases, one from Alexandria.", "No lower state came from starting with parallel or opposed spins.", "It has no gap, as the valence and conduction bands overlap, by at least 0.25 eV.", "By the formula's charges, there are holes on its Ag or its anions, which r²SCAN may spread too far. So the real crystal may have moments or a gap, as most other salts with such holes do in our calculations."]}, "run_times": {"relaxation_and_ground_state": ["The learned potential PET-MAD, first guess at the structure, which DFT may not use (18 atoms): 16 s on 4 vCPUs (AMD EPYC).", "r²SCAN single point, 3 runs (18 atoms): from 18 s (48 k-points, light settings) to 55 s (3×3×3 k-mesh, spin-polarised) on 4 vCPUs (Intel Xeon), summing to 1.9 min.", "r²SCAN single point, 14 runs: from 9 s (18 atoms, 48 k-points, spin-polarised, light settings) to 44 s (36 atoms, 24 k-points, spin-polarised, light settings) on 16 vCPUs (Intel Xeon), summing to 4.4 min.", "r²SCAN relaxation, 2 runs (18 atoms): 14 s (48 k-points, 6 steps) and 56 s (100 k-points, 7 steps) on 16 vCPUs (Intel Xeon).", "r²SCAN single point with band energies, 3 runs (18 atoms, 120 k-points): from 17 s (bands at 11 k-points) to 42 s (bands at 185 k-points) on 16 vCPUs (Intel Xeon), summing to 79 s.", "Together these used 2.0 vCPU-hours."]}}